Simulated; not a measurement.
{"formula": "La2FeRh3As4", "space_group": "P-4m2", "property": "orbital make-up of the electronic states", "method": {"name": "r²SCAN, with Löwdin's projections of the states", "program": "our DFT code", "known_error": "In our tests on 61 crystals, our DFT code and VASP agreed within 0.05 eV on a centre and 1 point on a share nine times in ten, but another choice of orbitals often changes a share by 10 to 60% of itself, and typically moves a centre by 0.1 eV, or by 0.3 for an early metal's d and 0.7 for a metal's p."}, "notes": ["Our DFT code projects the states on free atoms' orbitals, made orthogonal by Löwdin's method, and our own script averages over energy, so counts and shares are approximate.", "A shell's centre is the mean energy of the middle 80% of its filled states, over all its element's atoms, and its marks are the means around their 10% and 90% points. Its count includes its share of the bonds, so a formally empty shell has one too.", "Energies are from the Fermi level, and states are counted down to −12 eV, or −17 for La 5d, As 4s and As 4p. A shell may have gaps between its marks, so its centre is a mean and needn't be a level. Weight in a distant band can pull a mark far out, and the centre too.", "Densities of states are of both spins, and are converged to about 5%, except beside narrow peaks and in dips. Those at the Fermi level are averaged over about 0.1 eV, so beside a steep edge they take in its tail.", "The rest of the states lies in shells that aren't named, such as most elements' outer s, or in no orbital, as between the atoms. Most metals' empty p shells aren't projected on, so their neighbours' counts and shares take in part of that weight.", "The d shell of La is wide enough to take in part of the neighbours' states, so its weight in the filled states and at the Fermi level can be too high.", "The f shell of La is empty in the free atom, so its count is mixed in from other states, and its weight in the filled states and at the Fermi level depends much on the projection.", "The remaining notes are on the crystal's structure and ground state.", "r²SCAN puts the magnetic metals Cr, Fe and Co too low in energy beside many of their compounds, so one that has been made can seem unstable, most of all where that element is among its competing phases.", "r²SCAN can give a metal moments that are too large, or that the real one lacks, and can choose the wrong order."], "values": {"filled_shells": {"La 5d": {"electrons_per_atom": 2.2, "centre_eV": -2.82, "lower_mark_eV": null, "upper_mark_eV": -0.5}, "La 4f": {"electrons_per_atom": 0.2, "centre_eV": -1.88, "lower_mark_eV": -5.2, "upper_mark_eV": -0.3}, "Fe 3d": {"electrons_per_atom": 6.7, "centre_eV": -2.87, "lower_mark_eV": -4.7, "upper_mark_eV": -0.6}, "Rh 4d": {"electrons_per_atom": 8.3, "centre_eV": -2.83, "lower_mark_eV": -5.2, "upper_mark_eV": -1.0}, "As 4s": {"electrons_per_atom": 1.5, "centre_eV": -11.81, "lower_mark_eV": -12.7, "upper_mark_eV": -7.4}, "As 4p": {"electrons_per_atom": 3.5, "centre_eV": -4.1, "lower_mark_eV": -6.0, "upper_mark_eV": -1.1}}, "states_at_the_fermi_level_per_eV_per_atom": 0.42, "mean_states_per_eV_per_atom_in_ranges_from_the_fermi_level": {"−1.5 to 0 eV": 0.7, "−0.3 to 0 eV": 0.49, "0 to 0.3 eV": 0.52, "0 to 1.5 eV": 0.48}, "shares_at_the_fermi_level_percent": {"Rh 4d": 29, "Fe 3d": 21, "As 4p": 19, "La 5d": 19, "As 4s": 3, "La 4f": 3, "the rest": 6}, "states_at_the_fermi_level_per_eV_per_atom_of_its_element": {"La 5d": 0.39, "La 4f": 0.066, "Fe 3d": 0.88, "Rh 4d": 0.4, "As 4s": 0.034, "As 4p": 0.2}}, "structure": {"cell": {"a": 4.354, "c": 9.838}, "sites": [["La", "2g", 0, 0.5, 0.2575], ["Fe", "1a", 0, 0, 0], ["Rh", "1b", 0.5, 0.5, 0], ["Rh", "2g", 0, 0.5, 0.6151], ["As", "1c", 0.5, 0.5, 0.5], ["As", "1d", 0, 0, 0.5], ["As", "2g", 0, 0.5, 0.8703]], "relaxed_in": "r²SCAN", "starting_structure": "a calculated one from the Alexandria database"}, "ground_state": {"method": "r²SCAN", "program": "our DFT code", "energy_above_hull_meV_per_atom": 53, "magnetic_order": "antiferromagnetic"}, "notes_on_the_results": {"notes": ["Part of La 5d lies far down, among the s bands, which pull its lower mark down to −8.9 eV, so that isn't given as a value.", "Within 1.5 eV of the Fermi level the density of states, per eV and atom and averaged over about 0.1 eV, is highest (0.91) at −1.45 eV. Within 1.5 eV of the Fermi level it is lowest (0.32) at +1.00 eV."]}, "run_times": {"this_property": ["Our DFT code, r²SCAN single point with density of states (20 atoms, 144 k-points, 847-point k-mesh for the density of states, spin-polarised): 3.7 min on 16 vCPUs (AMD EPYC)."]}}